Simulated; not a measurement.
{"formula": "La2ZrIr3Ge4", "space_group": "P-4m2", "property": "plasma frequency and Fermi velocity", "method": {"name": "r²SCAN", "program": "The DFT code and BoltzTraP2 26.3.1", "known_error": "In our tests on 28 metals, its plasma frequencies missed the measured ones by 13% in the median and were mostly too high, most of all in the magnets Fe and FeSn, at 1.7 and 2.6 times the measured."}, "notes": ["BoltzTraP2 interpolated the bands from 252 irreducible k-points. The sums over the Fermi surface are at 300 K, without spin–orbit coupling. The plasma frequency is Drude's, unscreened. All electrons are taken to have one mean free path λ, which isn't calculated. Correlations that make electrons heavier are left out."], "structure": {"cell": {"a": 4.27, "c": 10.886}, "sites": [["La", "2g", 0, 0.5, 0.2655], ["Zr", "1a", 0, 0, 0], ["Ir", "1b", 0.5, 0.5, 0], ["Ir", "2g", 0, 0.5, 0.6177], ["Ge", "1c", 0.5, 0.5, 0.5], ["Ge", "1d", 0, 0, 0.5], ["Ge", "2g", 0, 0.5, 0.8463]], "relaxed_in": "r²SCAN", "starting_structure": "a calculated one from the Alexandria database"}, "values": {"plasma_frequency_eV": 3.98, "rms_fermi_velocity_1e5_m_per_s": 4.6, "resistivity_times_mean_free_path_1e-16_ohm_m2": 15.1, "lowest_plasma_frequency_eV": 2.7, "highest_plasma_frequency_eV": 4.49, "resistivity_times_mean_free_path_along_best_axis_1e-16_ohm_m2": 12.5, "resistivity_times_mean_free_path_along_worst_axis_1e-16_ohm_m2": 25.8}, "ground_state": {"method": "r²SCAN", "program": "dft", "energy_above_hull_meV_per_atom": 82, "magnetic_order": "none"}, "notes_on_the_results": {"notes": ["The plasma frequency is 4.49 eV in the ab plane and 2.70 along c, with a root mean square of 3.98. On their own k-mesh, these sums have 0.57 states per eV and atom at the Fermi level.", "The resistivity times λ is 12.5 × 10⁻¹⁶ Ω m² in the ab plane and 25.8 along c, with a harmonic mean of 15.1."]}, "run_times": {"this_property": ["r²SCAN single point with band energies (10 atoms, 256 k-points, bands at 50 k-points): 27 s on 4 vCPUs (Intel Xeon).", "r²SCAN single point with band energies, 4 runs (10 atoms, 256 k-points): from 23 s (bands at 252 k-points) to 33 s (bands at 320 k-points) on 16 vCPUs, summing to 1.9 min.", "BoltzTraP2, band interpolation and Boltzmann transport, 3 runs (10 atoms, 7 bands): from 4 s (50 irreducible k-points) to 6 s (252 irreducible k-points) on 4 vCPUs (Intel Xeon), summing to 14 s.", "Together these used 33 vCPU-minutes."]}}